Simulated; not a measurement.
{"formula": "Rb2LiUS4", "space_group": "P2/m", "property": "electric field gradients and quadrupole couplings", "method": {"name": "r²SCAN+rVV10", "program": "dft", "known_error": "In our tests on 74 crystals, none a known magnet or with a U, 83 quadrupole couplings lay typically 10% from the measured ones, but small ones can be far off, and in four salts with nearly degenerate d orbitals Fe's Mössbauer splittings were mostly 1.6 to 3 times too large."}, "notes": ["The gradients are for atoms at rest. Vzz is the tensor's principal value of largest size. A coupling is the size of eQVzz/h, for the isotope's tabulated quadrupole moment Q (Stone, IAEA, INDC(NDS)-0833, 2021). A site's number counts its element's sites in the structure's order.", "Spin–orbit coupling is left out, which can move the gradients at and beside U. In our tests it moved some heavy elements' by next to nothing, and Bi's in Bi₂Se₃ by over half.", "The gradients are those of the magnetic state, whose order, uneven filling of the orbitals or slight distortion can give a site a gradient or an asymmetry that the structure's symmetry forbids. Where it makes a site's atoms differ, the largest is given. An NQR line leaves out the hyperfine field of that order, which would split it.", "The remaining notes are on the crystal's structure and ground state.", "A partly filled 5f shell has several states in r²SCAN, and a calculation can end in one that is up to 0.1 eV per atom above the lowest, with another gap and another ranking of the magnetic orders.", "The ground state's moments on uranium are the spins alone, without the orbital moments that spin–orbit coupling brings. The real moments on uranium, and their order, may be quite different, or they may vanish.", "r²SCAN puts the filled 5f levels of uranium too high and the empty ones too low, so the real gap may be much wider than r²SCAN's.", "With spin–orbit coupling a gap in r²SCAN+rVV10 is usually too narrow, so it needn't be nearer the real one than the gap without.", "r²SCAN+rVV10 can choose the wrong magnetic order, or give one to a crystal that really has none."], "structure": {"cell": {"a": 6.699, "b": 4.113, "c": 7.864, "beta": 107.01}, "sites": [["Rb", "1a", 0, 0, 0], ["Rb", "1e", 0.5, 0.5, 0], ["Li", "1f", 0, 0.5, 0.5], ["U", "1g", 0.5, 0, 0.5], ["S", "2m", 0.2535, 0, 0.6891], ["S", "2n", 0.2766, 0.5, 0.3134]], "relaxed_in": "r²SCAN+rVV10", "starting_structure": "a calculated one from the Alexandria database"}, "values": {"sites": {"Rb1": {"Vzz_1e21_V_per_m2": -7.07, "asymmetry": 0.03, "isotope": "87Rb", "quadrupole_coupling_size_MHz": 22.8, "highest_NQR_line_MHz": 11.4}, "Rb2": {"Vzz_1e21_V_per_m2": -8.73, "asymmetry": 0.41, "isotope": "87Rb", "quadrupole_coupling_size_MHz": 28.2, "highest_NQR_line_MHz": 14.5}, "Li": {"Vzz_1e21_V_per_m2": 0.033, "asymmetry": 0.69, "Vzz_axis": "at 65° to its shortest bond (to S)", "isotope": "7Li", "quadrupole_coupling_size_MHz": 0.032, "highest_NQR_line_MHz": 0.017}, "U": {"Vzz_1e21_V_per_m2": null}, "S1": {"Vzz_1e21_V_per_m2": -0.69, "asymmetry": 0.54, "isotope": "33S", "quadrupole_coupling_size_MHz": 1.16, "highest_NQR_line_MHz": 0.605}, "S2": {"Vzz_1e21_V_per_m2": -2.72, "asymmetry": 0.16, "isotope": "33S", "quadrupole_coupling_size_MHz": 4.56, "highest_NQR_line_MHz": 2.29}}}, "ground_state": {"method": "r²SCAN+rVV10", "program": "dft", "energy_above_hull_meV_per_atom": 31, "magnetic_order": "antiferromagnetic"}, "notes_on_the_results": {"notes": ["In 10²¹ V/m², Vzz comes out as +29.2 (asymmetry 0.75) at U. That isn't given as a value, since the f shell may be partly filled, and this calculation can't be relied on for which of its orbitals are filled."]}, "run_times": {"this_property": ["r²SCAN+rVV10 single point with electric field gradients (16 atoms, 105 k-points, spin-polarised): 50 s on 16 vCPUs (Intel Xeon)."]}}